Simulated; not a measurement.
{"material": "amorphous Hf₈₅Lu₉Si₆ oxynitride with 50% N", "nominal_atomic_percent": {"Hf": 33.15, "Lu": 3.51, "N": 30.5, "O": 30.5, "Si": 2.34}, "how_its_cells_were_made": "The learned potential PET-MAD-S 1.6 cooled 6 melts of about 100 atoms (starting temperature 4300 to 4500 K) at 97 to 300 K/ps, with its pressure corrected to DFT's, to 45% of their starting temperature, and then to 300 K in a few ps. VASP, in r²SCAN+rVV10 without spin, then relaxed each glass's atoms and volume at 0 K. Springs kept the hot anions from pairing. So fast a quench leaves more disorder than a real glass has, and the composition may really crystallise or unmix.", "cell": "Number 3 of 6. One cell's values scatter about the glass's.", "atoms_in_the_cell": {"Hf": 33, "Lu": 4, "N": 30, "O": 31, "Si": 2}, "structure": {"method": "A learned potential's quench, last relaxed in r²SCAN+rVV10 by our DFT code.", "cubic_cell_side_angstrom": 10.882, "positions_angstrom": {"Hf": [[1.11, 6.9, 10.85], [8.06, 8.29, 2.86], [8.3, 8.49, 6.5], [5.56, 0.98, 10.31], [1.7, 3.39, 5.33], [7.59, 0.46, 4.96], [5.8, 4.35, 10.25], [9.36, 7.02, 9.39], [5.4, 10.14, 7.7], [2.98, 4.31, 2.52], [0.45, 8.49, 7.27], [2.74, 9.49, 5.05], [9.17, 4.57, 6.9], [5.01, 10.7, 2.44], [6.97, 2.37, 7.48], [2.87, 7.75, 2.37], [0.25, 1.15, 6.57], [0.06, 9.88, 0.85], [3.63, 5.53, 5.31], [7.37, 5.28, 4.87], [9.61, 2.86, 4.09], [8.57, 10.8, 8.92], [10.65, 9.87, 4.31], [5.83, 6.14, 2.2], [6.5, 6.16, 7.89], [4.22, 1.54, 5.26], [0.98, 4.76, 8.05], [3.39, 2.3, 8.13], [8.0, 0.51, 1.5], [8.92, 5.38, 1.74], [6.0, 8.02, 10.52], [0.18, 6.58, 4.64], [2.8, 9.74, 10.06]], "Lu": [[6.16, 2.82, 2.86], [3.29, 7.0, 8.28], [8.89, 3.43, 9.96], [5.47, 8.28, 5.11]], "N": [[2.42, 1.73, 6.41], [7.47, 9.36, 4.69], [1.69, 8.35, 8.95], [5.08, 6.05, 9.45], [0.7, 6.45, 6.79], [7.34, 0.12, 7.13], [10.28, 1.02, 8.43], [0.05, 3.4, 6.53], [4.43, 10.22, 5.98], [7.21, 4.71, 3.0], [7.88, 3.2, 5.76], [7.17, 4.26, 8.43], [3.92, 3.49, 4.28], [8.24, 1.65, 3.1], [1.91, 8.71, 0.81], [10.01, 8.3, 5.38], [1.8, 5.21, 4.25], [0.76, 2.19, 4.05], [5.74, 0.97, 4.01], [7.42, 1.68, 9.55], [1.44, 8.31, 3.82], [1.1, 10.12, 6.06], [9.51, 8.87, 8.16], [5.1, 2.09, 7.02], [7.47, 7.24, 9.37], [9.7, 0.64, 5.2], [9.96, 5.0, 8.74], [6.1, 1.37, 1.29], [7.32, 7.17, 1.26], [8.19, 6.41, 6.63]], "O": [[9.94, 3.89, 2.43], [4.39, 8.71, 9.14], [4.13, 6.25, 3.43], [2.01, 5.7, 9.51], [4.63, 7.52, 1.12], [9.57, 6.88, 2.99], [4.22, 10.51, 0.56], [6.54, 10.01, 9.77], [2.43, 2.46, 1.94], [4.21, 9.02, 3.42], [6.69, 7.04, 3.88], [3.45, 7.54, 6.0], [5.6, 5.72, 5.96], [6.17, 8.29, 7.13], [9.51, 9.73, 2.45], [3.87, 0.39, 8.88], [10.19, 5.83, 0.23], [2.1, 6.01, 1.53], [10.34, 8.22, 10.78], [7.58, 4.38, 0.38], [9.26, 10.71, 0.01], [4.63, 2.79, 9.82], [1.19, 0.23, 10.34], [10.46, 2.34, 10.83], [4.84, 4.41, 1.43], [1.54, 2.64, 9.05], [6.8, 9.81, 2.0], [0.81, 0.15, 2.37], [2.94, 4.51, 7.04], [9.53, 5.03, 4.83], [2.97, 0.47, 3.69]], "Si": [[1.72, 1.37, 2.94], [0.42, 1.59, 9.71]]}}, "density": {"method": "The volume that VASP's r²SCAN+rVV10 gave after the learned potential's quench.", "known_error": "It was 4% from the measured density (root mean square) in 45 oxide glasses and dense films.", "g_per_cm3": 9.74}, "thermal_conductivity": {"method": "Calculated by the harmonic theory of Allen and Feldman, in r²SCAN+rVV10 without spin, by our plane-wave PAW DFT code. That relaxed the cell's atoms again at its volume, to 0.003 eV/Å, and found its force constants by perturbation theory, at 500 eV and Γ. They were interpolated to 4×4×4 wavevectors, with the long-ranged forces of the Born charges. A mode's diffusivity sums its couplings to the others by the heat flux, and we gave that sum's delta function a Gaussian's standard deviation of 1.1 meV, which is four spacings of the lower half of the modes. The modes have Bose–Einstein statistics, and the structure is frozen at every temperature. Anharmonicity, the long free paths of sound waves, any electrons' heat and a film's interfaces are left out.", "known_error": "It usually reads low, and it failed its check on films. For about 55 bulk oxide glasses at room temperature, it gave a median 0.8 of the measured value, and 0.65 to 1.1 for eight in ten. About a quarter of those were measured as diffusivities, which we multiplied by our own heat capacities. For 19 oxide and nitride films the median was 0.8 too, but that range was 0.5 to 1.6, and it predicted the changes between one laboratory's films no better than assuming none. In–Zn and In–Ga–Zn oxides read 0.45 to 0.75, and no oxide of Hf or Zr could be checked. Other temperatures are nearly unchecked, and the cold values can be much lower still, as Si₃N₄'s was at 100 K.", "at_300_k_w_per_m_k": 0.763, "along_x_y_and_z_at_300_k_w_per_m_k": [0.809, 0.727, 0.753], "by_temperature_w_per_m_k": {"100 K": 0.393, "150 K": 0.526, "200 K": 0.63, "250 K": 0.707, "300 K": 0.763, "400 K": 0.834, "500 K": 0.873, "600 K": 0.897}}, "dielectric_response": {"method": "Perturbation theory in r²SCAN+rVV10 by our DFT code, on a shifted 2×2×2 mesh, with the ions' part from the harmonic modes at Γ. One soft mode can dominate that part in a cell.", "known_error": "These weren't themselves checked against measurements. In 356 oxide cells both constants were a median 2% above those of a method in VASP, whose static constant erred by about 25% against measured oxides. That one was 1.6 to 1.8 times too high for five of nine films with much La or Zr, and only 0.4 to 0.6 of the four highest measured constants, those of Nb₂O₅, SrTa₂O₆, LaLuO₃ and a bismuth borate.", "electronic_dielectric_constant": 5.92, "static_dielectric_constant": 34.1, "mean_born_charges_e": {"Hf": 4.92, "Lu": 3.63, "N": -3.34, "O": -2.71, "Si": 3.75}}, "notes_on_the_results": {"remarks": ["2 of the 6 melts showed Bragg peaks at first, and ended amorphous only when cooled again, faster."]}, "run_times": ["r²SCAN+rVV10 relaxation, perturbation theory with a field and Allen–Feldman sums in our DFT code (100 atoms): 1,187 s on 16 vCPUs (Intel Xeon)."]}